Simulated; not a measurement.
{"formula": "BaLaI5", "space_group": "P2_1/m", "property": "relaxed structure and formation energy", "method": {"name": "r²SCAN+rVV10", "program": "our DFT code"}, "notes": ["The values with spin–orbit coupling rest on a further run, with no atom moved. All the others leave it out. In our tests on six compounds, our DFT code and VASP differed by 0.01 eV per atom on average in the coupling's effect on the formation energy.", "The hull is built from a list of measured and predicted phases of these elements, in the same method. Most of those were relaxed by a learned potential and then loosely by DFT, which in a few left the potential's cell as it was.", "A label such as I1 counts that element's sites, in the structure's order.", "The formation energy is relative to bcc Ba, double hcp La and solid I₂.", "The gap of a halide in r²SCAN+rVV10 is typically 25 to 35% too narrow, by our tests.", "With spin–orbit coupling a gap in r²SCAN+rVV10 is usually too narrow, so it needn't be nearer the real one than the gap without."], "values": {"formation_energy_eV_per_atom": -1.849, "energy_above_hull_meV_per_atom": 62, "cohesive_energy_eV_per_atom": 3.81, "band_gap_eV": 2.49, "gap_is_direct": true, "least_direct_gap_eV": 2.49, "density_g_per_cm3": 4.9, "volume_Å3_per_atom": 44.13, "magnetic_order": "none", "formation_energy_with_spin_orbit_eV_per_atom": -1.833, "band_gap_with_spin_orbit_eV": 2.26, "least_direct_gap_with_spin_orbit_eV": 2.26, "dimensions_of_bonding": 3, "is_polar": false, "nearest_neighbours_Å": {"La–I": 3.16, "Ba–I": 3.4}, "neighbours": {"Ba": "8 I at 3.40 to 3.99 Å", "La": "7 I at 3.16 to 3.38 Å", "I1": "3 Ba (2 at 3.40 and 1 at 3.46 Å)", "I2": "3 La (2 at 3.29 and 1 at 3.38 Å)", "I3": "2 La at 3.22 Å (96° apart) and 1 Ba at 3.99 Å", "I4 and I5": "1 La at 3.16 to 3.22 Å and 2 Ba at 3.60 Å"}, "lowest_mixture_of_other_formulas": [{"formula": "LaI3", "space_group": "Cmcm", "share_of_atoms": 0.571, "formation_energy_eV_per_atom": -1.773, "structure_is_from": "the Materials Project"}, {"formula": "BaI2", "space_group": "Pnma", "share_of_atoms": 0.429, "formation_energy_eV_per_atom": -2.096, "structure_is_from": "the Materials Project"}], "energy_above_that_mixture_meV_per_atom": 62}, "structure": {"cell": {"a": 8.715, "b": 4.788, "c": 14.81, "beta": 88.77}, "sites": [["Ba", "2e", 0.0552, 0.25, 0.1549], ["La", "2e", 0.5757, 0.25, 0.6516], ["I", "2e", 0.1767, 0.25, 0.9307], ["I", "2e", 0.3127, 0.25, 0.4869], ["I", "2e", 0.6519, 0.25, 0.2883], ["I", "2e", 0.6375, 0.25, 0.8612], ["I", "2e", 0.9437, 0.25, 0.6632]], "relaxed_in": "r²SCAN+rVV10", "before_relaxation": {"source": "a calculated one from the Materials Project", "space_group": "P2_1/m", "cell": {"a": 9.255, "b": 4.874, "c": 15.034, "beta": 90.32}, "sites": [["Ba", "2e", 0.0713, 0.25, 0.1523], ["La", "2e", 0.574, 0.25, 0.6508], ["I", "2e", 0.1606, 0.25, 0.9262], ["I", "2e", 0.3221, 0.25, 0.4861], ["I", "2e", 0.6322, 0.25, 0.2889], ["I", "2e", 0.6384, 0.25, 0.8601], ["I", "2e", 0.9223, 0.25, 0.6654]]}}, "notes_on_the_results": {"notes": ["DFT reaches this structure both by itself and after a learned potential has taken the relaxation's first steps. No distortion of lower symmetry was looked for, except any that an order of spins or orbitals brings, so the crystal may be unstable against one.", "Through its 8 I, Ba shares faces with 2 Ba, edges with 2 Ba and 2 La, and corners with 2 La. Through its 7 I, La shares edges with 2 Ba and 4 La, and corners with 2 Ba.", "The crystal's strongest bonds, judged by their lengths, formed layers before its relaxation, and now form a three-dimensional network. A bond that joins them, Ba–I, has shortened from 4.56 to 3.99 Å.", "Another structure of this formula, one from the Materials Project in space group Cc, lies 28 meV per atom below the crystal. That structure has a formation energy of −1.877 eV per atom and 39.9 Å³ per atom, and is listed with 14 atoms in its primitive cell. On its own mesh of k-points, that structure's gap is 2.6 eV in r²SCAN+rVV10.", "No moments survive from a start with parallel spins.", "The band gap is direct, at Γ. The conduction bands are as low at the zone-boundary point k = (0, 0, 0.5), to within 0.01 eV. Here k is in the reciprocal axes of the conventional cell."], "on_the_method": {"known_error": "On compounds with a large volume per atom in our tests, it missed measured formation enthalpies by 0.06 eV per atom and volumes by 1.7% on average. Its competing phases and elements may have used any of our builds. Put on one zero, their energies agreed within 0.13 meV per atom in nine of ten, but about one magnetic run in fifty ended in another state."}}, "run_times": {"relaxation_and_ground_state": ["The learned potential PET-MAD, first guess at the structure, which DFT may not use (14 atoms): 13 s on 4 vCPUs (AMD EPYC).", "Our DFT code, r²SCAN+rVV10 single point, 3 runs (14 atoms): from 15 s (12 k-points) to 28 s (16 k-points, spin-polarised) on 4 vCPUs (Intel Xeon), summing to 71 s.", "Our DFT code, r²SCAN+rVV10 relaxation, 4 runs (14 atoms): from 5 s (12 k-points, 2 steps) to 27 s (72 k-points, 2 steps) on 16 vCPUs (Intel Xeon), summing to 64 s.", "Our DFT code, r²SCAN+rVV10 single point with band energies (14 atoms, 16 k-points, bands at 54 k-points): 22 s on 16 vCPUs (Intel Xeon).", "Our DFT code, r²SCAN+rVV10 single point with band energies (14 atoms, 16 k-points, bands at 10 k-points): 22 s on 4 vCPUs (Intel Xeon).", "Our DFT code, r²SCAN+rVV10+SOC single point with band energies, 2 runs (14 atoms, 12 k-points): 37 s (bands at 13 k-points) and 47 s (with a search for the band edges over many further k-points) on 16 vCPUs (Intel Xeon).", "Together these used 52 vCPU-minutes."]}}